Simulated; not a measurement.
{"formula": "Y2CoAuAl4", "space_group": "Amm2", "property": "Mössbauer parameters", "of": {"nucleus": "197Au"}, "method": {"name": "r²SCAN", "program": "dft", "known_error": "Those of linear gold(I) were 11 to 38% too small, and those of square-planar gold(III) up to 1.9 mm/s off, most of all where the measured one is near zero."}, "notes": ["Spin–orbit coupling is left out, which can move the gradients at and beside Au. In our tests it moved some heavy elements' by next to nothing, and Bi's in Bi₂Se₃ by over half.", "The line was fitted to shifts from −1.47 to +2.45 mm/s, so one outside that range may be further off.", "The remaining notes are on the crystal's structure and ground state.", "r²SCAN puts the magnetic metals Cr, Fe and Co too low in energy beside many of their compounds, so one that has been made can seem unstable, most of all where that element is among its competing phases."], "structure": {"cell": {"a": 6.981, "b": 4.146, "c": 10.359}, "sites": [["Y", "2a", 0, 0, 0], ["Y", "2b", 0.5, 0, 0.1265], ["Co", "2a", 0, 0, 0.2717], ["Au", "2b", 0.5, 0, 0.8455], ["Al", "4c", 0.1833, 0, 0.7144], ["Al", "4c", 0.2889, 0, 0.4037]], "relaxed_in": "r²SCAN", "starting_structure": "a calculated one from the Open Quantum Materials Database"}, "values": {"sites": {"Au": {"isomer_shift_mm_per_s": null, "quadrupole_splitting_mm_per_s": 1.66, "Vzz_1e21_V_per_m2": 15.4, "asymmetry": 0.3, "Vzz_axis": "along a"}}}, "ground_state": {"method": "r²SCAN", "program": "dft", "energy_above_hull_meV_per_atom": 74, "magnetic_order": "none"}, "notes_on_the_results": {"notes": ["The parameters are for atoms at rest. Velocities are for the γ ray of 77.3 keV. The splitting has the sign of eQVzz, for the ground level's tabulated quadrupole moment Q of +547 mb (Stone, IAEA, INDC(NDS)-0833, 2021).", "At Au the isomer shift comes out as +5.63 mm/s.", "By Löwdin's projections in the DFT code, Au's d orbitals hold 9.48 electrons, and dxy + dx²−y² − (dxz + dyz)/2 − dz² is +0.02, with z along the axis of Vzz. These counts move charge from anions to cations, so they compare only between sites with like neighbours, and to about 0.03 electron. A positive imbalance makes Vzz more positive, but uneven p orbitals, which aren't counted, often outweigh it.", "The isomer shift is against a source in Pt, from the density at the nucleus by a straight line that is fitted to the measured shifts of 12 sites. It misses those by nearly a fifth of their range, so the shift isn't given as a value."]}, "run_times": {"this_property": ["r²SCAN single point with electric field gradients (8 atoms, 2,700 k-points): 2.5 min on 4 vCPUs (Intel Xeon).", "r²SCAN single point with electric field gradients on a coarser k-mesh as a check (8 atoms, 1,344 k-points): 43 s on 4 vCPUs (Intel Xeon).", "r²SCAN single point (8 atoms, 576 k-points): 27 s on 4 vCPUs (AMD EPYC).", "Together these used 15 vCPU-minutes."]}}